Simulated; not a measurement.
{"formula": "Hf2Mn2Al", "space_group": "P4/mbm", "property": "optical response and colour of a metal", "method": {"name": "r²SCAN", "program": "dft", "known_error": "In our tests on 21 metals, its reflectance near 633 nm missed the measured one by 4 percentage points in the median, but by 19 to 28 in copper, TiN and AuAl₂, and in an earlier test by 38 in VN."}, "notes": ["The spectrum is that of independent particles, without local fields or spin–orbit coupling. The free electrons' damping isn't calculated, but taken as 0.1 eV. The transitions between bands are smeared by 0.1 eV, and their lifetimes, which would smooth peaks and dips, are left out.", "A reflectance is a flat surface's at normal incidence, and the colour is that of its mirror reflection in daylight. They and ε are means over polarisations. The film is free-standing and has that mean ε, and the sunlight is AM1.5G. The sphere is far smaller than the wavelength, and a value for a range is a mean over photon energy.", "These are the figures of the magnetic order that is given, and can change much with that order. The plasma energy and colour can be far off if the moments are false.", "The lowest plasmon is taken as the first energy at which ε₁ rises through zero with an ε₂ under 2, or under 5 if that zero is sharp. The strongest peak of energy loss can lie far higher. Over 8 eV ε₁ often grazes zero, so the plasmon can be many eV wide, and another zero could have counted. Its energy hasn't been tested against measurement.", "The remaining notes are on the crystal's structure and ground state.", "r²SCAN can give a metal moments that are too large, or that the real one lacks, and can choose the wrong order.", "r²SCAN's large moments on Mn made several metals' volumes over 5% too large in our tests."], "structure": {"cell": {"a": 6.903, "c": 3.653}, "sites": [["Hf", "4g", 0.1691, 0.6691, 0], ["Mn", "4h", 0.3696, 0.8696, 0.5], ["Al", "2b", 0, 0, 0.5]], "relaxed_in": "r²SCAN", "starting_structure": "a guess, made by putting other elements into a known structure and scaling its cell"}, "values": {"unscreened_plasma_energy_of_free_electrons_eV": 3.91, "least_unscreened_plasma_energy_over_polarisations_eV": 3.25, "polarisation_of_plasmon_and_onset": "along c", "lowest_plasmon_eV": 16.44, "interband_onset_eV": null, "reflectance_percent": {"450 nm": 51, "550 nm": 56, "633 nm": 57, "650 nm": 57}, "permittivity_at_633_nm": {"ε1": -0.91, "ε2": 23}, "interband_ε2": {"0.5 eV": 50, "0.75 eV": 46, "1 eV": 30, "1.25 eV": 27, "1.5 eV": 30, "2 eV": 23, "3 eV": 16, "5 eV": 8.2}, "plasmonic_quality_−ε1/ε2_at_633_nm": 0.04, "colour_CIELAB": {"L*": 79, "a*": 0, "b*": 3, "C*": 3}, "sunlight_absorbed_by_an_opaque_piece_percent": 42, "daylight_through_a_10_nm_film_percent": 21, "width_of_hyperbolic_range_eV": 0.0, "absorption_of_a_small_sphere_in_water_um2_per_um3": {"400 to 700 nm": 14, "700 to 1350 nm": 4.8}, "mean_interband_ε2_from_800_to_2500_nm": 36}, "ground_state": {"method": "r²SCAN", "program": "dft", "energy_above_hull_meV_per_atom": 129, "magnetic_order": "ferromagnetic"}, "notes_on_the_results": {"notes": ["The free electrons' plasma energy is 3.91 eV (3.2 across c and 5.0 along c). The plasmon is given for light polarised along c, where the crystal conducts best. That polarisation's ε₁ first rises through zero at 1.12 eV, but with an ε₂ of 24 that is too damped to count as a plasmon. The lowest zero that is sharp, or has little loss, is the plasmon at 16.44 eV.", "For light polarised along c, the ε₂ of the transitions between bands is already over 1 at 0.3 eV, the lowest energy that is looked at, so no onset is given. A clear window, in which it stays under 1 just above the plasmon, is looked for only where the plasmon lies under 5 eV.", "At 633 nm, by axis, ε is −2.1 + 25i across c and 1.4 + 21i along c. Depending on the polarisation, it reflects 58% across c and 53% along c, a contrast of 5 points.", "The absorption of a small sphere of it in water has no strong, clear peak between 0.5 and 5 eV, but rises to 58 μm² per μm³ by 5 eV. The sphere's plasmon needs ε₁ near −3.5 and a small ε₂.", "From 1.87 eV to 2.29 eV, ε₁ is negative for one polarisation and positive for another, and that is the widest of several such stretches. But to count as hyperbolic it has to be larger in size than ε₂ in both, and no such range is 0.05 eV wide. Within that stretch it comes nearest at 2.12 eV, where ε is −2.2 + 21i across c and 2.2 + 21i along c."]}, "run_times": {"this_property": ["r²SCAN single point with independent-particle optics (10 atoms, 504 k-points, 252-point k-mesh for the optics, 186 bands, k·p interpolation between the k-points, spin-polarised): 6.6 min on 4 vCPUs (Intel Xeon)."]}}